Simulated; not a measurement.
{"formula": "Zr4RhCu", "space_group": "Cmmm", "property": "plasma frequency and Fermi velocity", "method": {"name": "r²SCAN", "program": "The DFT code and BoltzTraP2 26.3.1", "known_error": "In our tests on 28 metals, its plasma frequencies missed the measured ones by 13% in the median and were mostly too high, most of all in the magnets Fe and FeSn, at 1.7 and 2.6 times the measured."}, "notes": ["BoltzTraP2 interpolated the bands from 754 irreducible k-points. The sums over the Fermi surface are at 300 K, without spin–orbit coupling. The plasma frequency is Drude's, unscreened. All electrons are taken to have one mean free path λ, which isn't calculated. Correlations that make electrons heavier are left out."], "caution": "The crystal's structure or ground state is in some doubt; see the notes after the results.", "structure": {"cell": {"a": 4.627, "b": 10.783, "c": 4.641}, "sites": [["Zr", "4i", 0, 0.3466, 0], ["Zr", "4j", 0, 0.1538, 0.5], ["Rh", "2a", 0, 0, 0], ["Cu", "2c", 0.5, 0, 0.5]], "relaxed_in": "r²SCAN", "starting_structure": "a calculated one from the Open Quantum Materials Database"}, "values": {"plasma_frequency_eV": 3.54, "rms_fermi_velocity_1e5_m_per_s": 4.37, "resistivity_times_mean_free_path_1e-16_ohm_m2": 18.7, "lowest_plasma_frequency_eV": 3.27, "highest_plasma_frequency_eV": 3.74, "resistivity_times_mean_free_path_along_best_axis_1e-16_ohm_m2": 16.4, "resistivity_times_mean_free_path_along_worst_axis_1e-16_ohm_m2": 22.0}, "ground_state": {"method": "r²SCAN", "program": "dft", "energy_above_hull_meV_per_atom": 15, "magnetic_order": "none"}, "notes_on_the_results": {"notes": ["The plasma frequency is 3.74 eV along b, 3.59 along c and 3.27 along a, with a root mean square of 3.54. On their own k-mesh, these sums have 0.48 states per eV and atom at the Fermi level.", "The resistivity times λ is 16.4 × 10⁻¹⁶ Ω m² along b, 18.5 along c and 22.0 along a, with a harmonic mean of 18.7.", "The remaining notes are on the crystal's structure and ground state.", "The crystal lies 15 meV per atom above another structure of this formula, one from our own calculations in space group P4/nbm."]}, "run_times": {"this_property": ["r²SCAN single point with band energies (6 atoms, 420 k-points, bands at 117 k-points): 17 s on 4 vCPUs (AMD EPYC).", "r²SCAN single point with band energies, 4 runs (6 atoms, 420 k-points): from 9 s (bands at 302 k-points) to 10 s (bands at 320 k-points) on 16 vCPUs (AMD EPYC), summing to 38 s.", "BoltzTraP2, band interpolation and Boltzmann transport, 3 runs (6 atoms): from 5 s (4 bands, 117 irreducible k-points) to 6 s (5 bands, 754 irreducible k-points) on 4 vCPUs (AMD EPYC), summing to 16 s.", "Together these used 12 vCPU-minutes."]}}